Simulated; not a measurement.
{"formula": "LaTaRu", "space_group": "P4/nmm", "property": "relaxed structure and formation energy", "method": {"name": "r²SCAN", "program": "dft", "known_error": "On alloys and other crystals with few anions or none in our tests, it missed measured formation enthalpies by 0.05 eV per atom and volumes by 1.5% on average. Its competing phases and elements may have used any of our builds. Put on one zero, their energies agreed within 0.13 meV per atom in nine of ten, but about one magnetic run in fifty ended in another state."}, "notes": ["A learned potential took the relaxation's first steps, and DFT finished it. No distortion of lower symmetry was looked for, except any that an order of spins or orbitals brings, so the crystal may be unstable against one.", "The values with spin–orbit coupling rest on a further run, with no atom moved. All the others leave it out.", "The hull is built from a list of measured and predicted phases of these elements, in the same method. Most of those were relaxed by a learned potential and then loosely by DFT, which in a few left the potential's cell as it was.", "In our tests the cohesive energies of 22 transition metals missed by 0.4 eV per atom on average, and a compound carries its elements' errors in proportion.", "The states at the Fermi level are averaged over about 0.1 eV.", "Our list of phases has no other structure of this formula, so none was compared."], "values": {"formation_energy_eV_per_atom": -0.223, "energy_above_hull_meV_per_atom": 112, "cohesive_energy_eV_per_atom": 6.28, "band_gap_eV": 0.0, "states_at_fermi_level_per_eV_per_atom": 1.14, "unenhanced_sommerfeld_coefficient_mJ_per_K2_per_mol_of_atoms": 2.69, "density_g_per_cm3": 10.08, "volume_Å3_per_atom": 23.11, "magnetic_order": "none", "formation_energy_with_spin_orbit_eV_per_atom": -0.227, "band_gap_with_spin_orbit_eV": 0.0, "states_at_fermi_level_with_spin_orbit_per_eV_per_atom": 1.15, "dimensions_of_bonding": 3, "is_polar": false, "nearest_neighbours_Å": {"Ta–Ru": 2.58, "La–Ru": 3.05}, "neighbours": {"La": "5 Ru (1 at 3.05 and 4 at 3.43 Å), 4 Ta at 3.36 Å and 4 La at 3.67 Å", "Ta": "4 Ru at 2.58 Å, 4 Ta at 3.19 Å and 4 La at 3.36 Å [distorted cuboctahedron]", "Ru": "4 Ta at 2.58 Å and 5 La (1 at 3.05 and 4 at 3.43 Å)"}, "lowest_mixture_of_other_formulas": [{"formula": "La2Ru", "space_group": "Pnma", "share_of_atoms": 0.5, "formation_energy_eV_per_atom": -0.319, "structure_is_from": "OQMD"}, {"formula": "Ta3Ru", "space_group": "P4/mmm", "share_of_atoms": 0.333, "formation_energy_eV_per_atom": -0.313, "structure_is_from": "Alexandria"}, {"formula": "TaRu", "space_group": "P2/m", "share_of_atoms": 0.167, "formation_energy_eV_per_atom": -0.429, "structure_is_from": "our own calculations"}], "energy_above_that_mixture_meV_per_atom": 112}, "structure": {"origin_choice": 2, "cell": {"a": 4.516, "c": 6.797}, "sites": [["La", "2c", 0.25, 0.25, 0.3665], ["Ta", "2a", 0.75, 0.25, 0], ["Ru", "2c", 0.25, 0.25, 0.8156]], "relaxed_in": "r²SCAN", "before_relaxation": {"source": "a calculated one from the Alexandria database", "space_group": "P4/nmm", "origin_choice": 2, "cell": {"a": 4.529, "c": 6.857}, "sites": [["La", "2c", 0.25, 0.25, 0.3625], ["Ta", "2a", 0.75, 0.25, 0], ["Ru", "2c", 0.25, 0.25, 0.8148]]}}, "notes_on_the_results": {"notes": ["The formation energy is relative to double hcp La, bcc Ta and hcp Ru.", "No lower state came from starting with parallel or opposed spins. The first, coarse run had moments, which died in the relaxation."]}, "run_times": {"relaxation_and_ground_state": ["The learned potential PET-MAD, first guess at the structure, which DFT may not use (6 atoms): 10 s on 4 vCPUs (Intel Xeon).", "r²SCAN single point, 15 runs: from 11 s (6 atoms, 256 k-points, light settings) to 1.7 min (12 atoms, 128 k-points, spin-polarised, light settings) on 4 vCPUs (Intel Xeon), summing to 8.4 min.", "r²SCAN single point (12 atoms, 128 k-points, spin-polarised, light settings): 17 s on 16 vCPUs (Intel Xeon).", "r²SCAN relaxation (6 atoms, 294 k-points, spin-polarised, 7 steps): 21 s on 16 vCPUs (Intel Xeon).", "r²SCAN single point with band energies (6 atoms, 288 k-points, bands at 165 k-points): 24 s on 4 vCPUs (Intel Xeon).", "r²SCAN single point with density of states (6 atoms, 245 k-points, 1,960-point k-mesh for the density of states): 19 s on 4 vCPUs (Intel Xeon).", "r²SCAN+SOC single point with density of states (6 atoms, 245 k-points, 1,960-point k-mesh for the density of states): 33 s on 16 vCPUs (Intel Xeon).", "Together these used 56 vCPU-minutes."]}}